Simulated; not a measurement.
{"formula": "MgHgSi2P4", "space_group": "I-4", "property": "effective masses", "method": {"name": "r²SCAN without spin–orbit coupling or phonons, as the bare bands' conductivity masses, averaged over each edge's carriers at 300 K", "program": "The DFT code and BoltzTraP2 26.3.1", "known_error": "In our tests against HSE06 with spin–orbit coupling, r²SCAN's mean masses were 8% off for the electrons of 12 semiconductors and 13% off for the holes of nine, which were mostly too light."}, "notes": ["A carrier's mass is the harmonic mean over directions.", "The distance to the next band is the least at one k-point, among the states within 0.1 eV of the edge.", "Coordinates of k are in the reciprocal axes of the conventional cell.", "The remaining notes are on the crystal's structure and ground state.", "The gap in r²SCAN is typically 20 to 30% too narrow, by our tests."], "structure": {"cell": {"a": 5.674, "c": 10.428}, "sites": [["Mg", "2a", 0, 0, 0], ["Hg", "2c", 0, 0.5, 0.25], ["Si", "2b", 0, 0, 0.5], ["Si", "2d", 0, 0.5, 0.75], ["P", "8g", 0.2064, 0.2533, 0.6231]], "relaxed_in": "r²SCAN", "starting_structure": "a calculated one from the Open Quantum Materials Database"}, "values": {"electron_mass_mₑ": 0.35, "electron_masses_by_direction_mₑ": {"in the ab plane": 0.29, "along c": 0.68}, "electron_density_of_states_mass_mₑ": 0.5, "effective_density_of_conduction_states_at_300_K_per_cm3": 8.9e+18, "conduction_bottom_at": "near k = (0, 0, 0.12)", "distance_to_the_next_conduction_band_eV": 0.11, "hole_mass_mₑ": 0.81, "hole_masses_by_direction_mₑ": {"in the ab plane": 0.77, "along c": 0.91}, "hole_density_of_states_mass_mₑ": 1.8, "effective_density_of_valence_states_at_300_K_per_cm3": 5.9e+19, "valence_top_at": "Γ", "distance_to_the_next_valence_band_eV": 0.08}, "ground_state": {"method": "r²SCAN", "program": "dft", "energy_above_hull_meV_per_atom": 0, "magnetic_order": "none"}, "run_times": {"this_property": ["r²SCAN single point with band energies, 2 runs (8 atoms, 4×4×4 k-mesh): 3 s (bands at 1 k-point) and 7 s (bands at 48 k-points) on 4 vCPUs (AMD EPYC).", "r²SCAN single point with band energies, 5 runs (8 atoms, 4×4×4 k-mesh): from 8 s to 21 s (both of those: bands at 320 k-points) on 16 vCPUs, summing to 58 s.", "BoltzTraP2, band interpolation and Boltzmann transport (8 atoms, 5 bands, 819 irreducible k-points): 37 s on 4 vCPUs (AMD EPYC).", "Together these used 19 vCPU-minutes."]}}